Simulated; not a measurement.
{"formula": "Li2MnBr4", "space_group": "Cmmm", "property": "orbital make-up of the electronic states", "method": {"name": "r²SCAN+U (U = 1.7 eV on Mn), with Löwdin's projections of the states", "program": "our DFT code", "known_error": "In our tests on eleven compounds of Cr to Ni, VASP's U, which acts on other orbitals than our DFT code's, gave the d states 1 to 9 points more of the valence edge, in one made the lowest empty state another band's, and moved the d states' centre up by up to 0.4 eV and the anion's p down by up to 0.6 in the five where those were compared, while another choice of orbitals often changes a share by 10 to 60% of itself."}, "notes": ["Our DFT code projects the states on free atoms' orbitals, made orthogonal by Löwdin's method, and our own script averages over energy, so counts and shares are approximate.", "A shell's centre is the mean energy of the middle 80% of its filled states, over all its element's atoms, and its marks are the means around their 10% and 90% points. Its count includes its share of the bonds, so a formally empty shell has one too.", "Energies are from the valence-band top, and states are counted down to −12 eV, or −17 for Br 4p. A shell may have gaps between its marks, so its centre is a mean and needn't be a level. Weight in a distant band can pull a mark far out, and the centre too.", "The U lowers the filled states of the shell that it acts on and raises the empty ones, so these figures depend on its size.", "The shares of the highest filled and the lowest empty state are means over any states that are degenerate with them. Those within 0.3 eV can differ, since a flatter band nearby can outweigh that state.", "The rest of the states lies in shells that aren't named, such as most elements' outer s, or in no orbital, as between the atoms. Most metals' empty p shells aren't projected on, so their neighbours' counts and shares take in part of that weight.", "These states are calculated without spin–orbit coupling, which would split Br 4p.", "The remaining notes are on the crystal's structure and ground state.", "In our tests on five chlorides and bromides, the gap in r²SCAN with a U was up to 1.5 eV too narrow.", "r²SCAN+U can choose the wrong magnetic order, or give one to a crystal that really has none."], "values": {"filled_shells": {"Mn 3d": {"electrons_per_atom": 5.2, "centre_eV": -3.18, "lower_mark_eV": -4.0, "upper_mark_eV": -1.1}, "Br 4p": {"electrons_per_atom": 5.7, "centre_eV": -2.06, "lower_mark_eV": -3.6, "upper_mark_eV": -0.8}}, "shares_within_0.3_eV_of_the_valence_band_top_percent": {"Br 4p": 76, "Mn 3d": 23, "the rest": 1}, "shares_within_0.3_eV_of_the_conduction_band_bottom_percent": {"Mn 3d": 90, "Br 4p": 1, "the rest": 9}, "shares_of_the_highest_filled_state_percent": {"Br 4p": 78, "Mn 3d": 22}, "shares_of_the_lowest_empty_state_percent": {"Mn 3d": 88, "Br 4p": 1, "the rest": 11}}, "structure": {"cell": {"a": 7.798, "b": 11.061, "c": 3.885}, "sites": [["Li", "4e", 0.25, 0.25, 0], ["Mn", "2c", 0.5, 0, 0.5], ["Br", "4g", 0.259, 0, 0], ["Br", "4j", 0, 0.2563, 0.5]], "relaxed_in": "r²SCAN+U (U = 1.7 eV on Mn)", "starting_structure": "a calculated one from the Materials Project"}, "ground_state": {"method": "r²SCAN+U", "program": "our DFT code", "energy_above_hull_meV_per_atom": 3, "magnetic_order": "antiferromagnetic"}, "run_times": {"this_property": ["Our DFT code, r²SCAN+U single point with density of states (14 atoms, 84 k-points, 490-point k-mesh for the density of states, spin-polarised): 35 s on 16 vCPUs (AMD EPYC)."]}}